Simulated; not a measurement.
{"formula": "Ti3Te5", "space_group": "P-1", "property": "band gap", "method": {"name": "HSE06, without phonons or spin–orbit coupling", "program": "dft", "known_error": "In our tests HSE06 left no gap in two magnets that are measured to have one of about 1 eV or more."}, "notes": ["The calculation keeps the crystal's symmetry, so it could miss a gap that needs orbitals or charges to order, or atoms to pair.", "The remaining notes are on the crystal's structure and ground state.", "r²SCAN+rVV10 can give a metal moments that are too large, or that the real one lacks, and can choose the wrong order."], "caution": "Some of these results are doubtful; see the notes after them.", "values": {"band_gap_eV": 0.0, "sizes_of_the_largest_moments_within_atomic_spheres_μB": {"Ti": 0.86}}, "structure": {"cell": {"a": 6.723, "b": 7.473, "c": 9.247, "alpha": 105.55, "beta": 111.11, "gamma": 90.36}, "sites": [["Ti", "1a", 0, 0, 0], ["Ti", "1e", 0.5, 0.5, 0], ["Ti", "2i", 0.0977, 0.7169, 0.2001], ["Ti", "2i", 0.3137, 0.1038, 0.6021], ["Te", "2i", 0.0204, 0.9329, 0.6958], ["Te", "2i", 0.1804, 0.4494, 0.6984], ["Te", "2i", 0.2217, 0.3536, 0.1123], ["Te", "2i", 0.3883, 0.8586, 0.0921], ["Te", "2i", 0.4137, 0.7433, 0.5018]], "relaxed_in": "r²SCAN+rVV10", "starting_structure": "a guess, made by putting other elements into another crystal's structure, and relaxing or resizing it with learned potentials"}, "ground_state": {"method": "r²SCAN+rVV10", "program": "dft", "energy_above_hull_meV_per_atom": 9, "band_gap_eV": 0.0, "band_gap_with_spin_orbit_eV": 0.0, "magnetic_order": "ferromagnetic"}, "notes_on_the_results": {"notes": ["Neither spin has a gap at the Fermi level in HSE06.", "The moments change markedly in HSE06: one on Ti is 0.71 μB, against 0.21 μB in r²SCAN+rVV10."]}, "run_times": {"this_property": ["HSE06 single point with band energies (16 atoms, 36 k-points, bands at 8 k-points, spin-polarised): 59 min on 32 vCPUs (AMD EPYC).", "PBEsol+U single point, 6 runs (16 atoms, 8 k-points, spin-polarised): 16 to 41 s each on 4 vCPUs (AMD EPYC), summing to 2.8 min.", "PBEsol+U search for the lowest filling of the orbitals (16 atoms, 8 k-points, spin-polarised, light settings): 6.2 min on 4 vCPUs (AMD EPYC).", "HSE06 single point with band energies, with its SCF unconverged, 2 runs (16 atoms, 36 k-points, bands at 8 k-points, spin-polarised): 3.2 to 4.7 min each on 32 vCPUs (AMD EPYC).", "Together these used 36 vCPU-hours."]}}